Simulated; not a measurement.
{"formula": "Bi(SeO3)Cl", "space_group": "P2_12_12_1", "property": "second-order optical susceptibility", "method": {"name": "r²SCAN perturbation theory to third order, for the electrons at low frequency with the ions held", "program": "The DFT code, with our own scripts for the figures over directions", "known_error": "In our tests on 17 crystals with gaps over 1.5 eV in r²SCAN, a main entry was typically 15% from the one measured with infrared light and at worst 3 times it, in NaNO₂, and small entries were far rougher."}, "notes": ["The response has local fields but no excitons, and keeps r²SCAN's own gap, which is about 4.0 eV on its k-mesh, though a mesh can miss the band edges.", "d is half of χ⁽²⁾, in Voigt's notation with x, y and z along a, b and c. Symmetry, and Kleinman's at low frequency, gives the entries that aren't listed, and all change sign in the inverted crystal.", "A powder's d is Kurtz and Perry's root mean square over orientations, which ignores phase matching. The largest d is a size, without its sign.", "Miller's ratio is the powder's d over the cube of the mean linear susceptibility.", "The tests that give the known error had no compound of Bi.", "The values leave out spin–orbit coupling.", "The remaining notes are on the crystal's structure and ground state.", "With spin–orbit coupling a gap in r²SCAN is usually too narrow, so it needn't be nearer the real one than the gap without."], "structure": {"cell": {"a": 6.537, "b": 7.998, "c": 8.651}, "sites": [["Bi", "4a", 0.0347, 0.1947, 0.3274], ["Se", "4a", 0.1546, 0.0935, 0.9494], ["Cl", "4a", 0.2477, 0.5175, 0.8553], ["O", "4a", 0.1174, 0.8887, 0.3531], ["O", "4a", 0.1693, 0.8789, 0.9653], ["O", "4a", 0.2346, 0.1549, 0.1286]], "relaxed_in": "r²SCAN", "starting_structure": "a calculated one from the Materials Project"}, "values": {"powder_d_pm_per_V": 1.57, "largest_d_with_pump_and_harmonic_polarised_alike_pm_per_V": 2.15, "light_polarised_for_that_d": "at θ = 55° from z and φ = 45° from x", "d_pm_per_V": {"d14": -1.86}, "refractive_indices_for_light_polarised": {"along a": 1.921, "along b": 2.11, "along c": 2.025}, "miller_ratio_pm_per_V": 0.054}, "ground_state": {"method": "r²SCAN", "program": "dft", "energy_above_hull_meV_per_atom": 0, "magnetic_order": "none"}, "notes_on_the_results": {"notes": ["The remaining notes are on the crystal's structure and ground state.", "Without spin–orbit coupling, a wide gap in r²SCAN of an oxide of Bi is typically within about 10% of the measured edge of absorption."]}, "run_times": {"this_property": ["r²SCAN DFPT Raman tensors and χ⁽²⁾ with their ground state (24 atoms, 12 k-points, 3×3×3 k-mesh for the density and further k-points of its own for the field's response): 4.3 min on 16 vCPUs (Intel Xeon)."]}}